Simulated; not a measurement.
{"series": "Capture at the (-2/-3) level of Ga_Si in 4H-SiC, alone and with a neighbouring defect", "what_changes": "the neighbour", "about": "These values are gathered from the members' own records, and the series may have further members that aren't given here. A pair of members is compared in the methods that have both. The methods disagree on it if two put it in opposite orders, each by more than any stated margin, and it's otherwise too close to tell if one is within that margin. Signs are counted likewise. A percentage is null where the mean size is within the margin. Agreement between methods doesn't show that they're right.", "quantities": [{"quantity": "the level above the valence band, in eV", "methods_and_checks": ["DFT, in supercells of 120 to 224 sites, with the screened hybrid HSE06, r²SCAN with 1/ε∞ of exact exchange (DD-r²SCAN), the middle-range hybrid HISS and plain r²SCAN. Each has its own band edges and its own curves, along the line between the two charges' minima. A small v is a vacancy. HSE06's levels passed their lab check, missing 55 measured ones, mostly in Si, Ge and GaN, by 0.13 eV on average (10% of the gap), while HISS's and r²SCAN's failed it. HSE06's differences within a host missed by 0.14 eV, nearly their own mean size, its only three in oxides were about 0.4 eV too shallow, and no gate oxide or silicon nitride was checked."], "members": [{"member": "Ga_Si–v_Si", "note": "It lies on the hexagonal site of Si and the quasi-cubic site of Si. Its own record has further notes.", "HSE06": 2.66, "DD-r²SCAN": 2.83, "HISS": 3.01, "r²SCAN": 2.28}, {"member": "Be_Si–Ga_Si", "note": "It lies on the hexagonal site of Si and the hexagonal site of Si. Its own record has further notes.", "HSE06": 1.77, "DD-r²SCAN": 1.95, "HISS": 2.13, "r²SCAN": 1.46}, {"member": "Ga_Si–Mg_Si", "note": "It lies on the hexagonal site of Si and the quasi-cubic site of Si. Its own record has further notes.", "HSE06": 1.86, "DD-r²SCAN": 2.03, "HISS": 2.19, "r²SCAN": 1.55}], "agreement": {"margin": 0.03, "all methods": {"on_each_member's_sign": {"agree": 3, "disagree": 0}, "on_each_pair's_order": {"agree": 3, "disagree": 0}}, "DD-r²SCAN against HSE06": {"on_each_member's_sign": {"agree": 3, "disagree": 0}, "on_each_pair's_order": {"agree": 3, "disagree": 0}, "mean_difference": 0.173, "mean_absolute_difference_as_percent_of_the_mean_size": 8.3, "mean_absolute_difference_in_changes_between_members_as_percent_of_their_mean_size": 1.1}, "HISS against HSE06": {"on_each_member's_sign": {"agree": 3, "disagree": 0}, "on_each_pair's_order": {"agree": 3, "disagree": 0}, "mean_difference": 0.347, "mean_absolute_difference_as_percent_of_the_mean_size": 16.5, "mean_absolute_difference_in_changes_between_members_as_percent_of_their_mean_size": 3.4}, "r²SCAN against HSE06": {"on_each_member's_sign": {"agree": 3, "disagree": 0}, "on_each_pair's_order": {"agree": 3, "disagree": 0}, "mean_difference": -0.333, "mean_absolute_difference_as_percent_of_the_mean_size": 15.9, "mean_absolute_difference_in_changes_between_members_as_percent_of_their_mean_size": 7.9}}}, {"quantity": "the mean of the two charges' relaxation energies, in eV", "methods_and_checks": ["DFT, in supercells of 120 to 224 sites, with the screened hybrid HSE06, r²SCAN with 1/ε∞ of exact exchange (DD-r²SCAN), the middle-range hybrid HISS and plain r²SCAN. Each has its own band edges and its own curves, along the line between the two charges' minima. A small v is a vacancy. These missed their lab check: 20 in HSE06, mostly in GaN, were too large by 0.17 eV on average (53% of their mean), as an offset and not a factor, though changes within a host were good to 28%."], "members": [{"member": "Ga_Si–v_Si", "note": "It lies on the hexagonal site of Si and the quasi-cubic site of Si. Its own record has further notes.", "HSE06": 0.33, "DD-r²SCAN": 0.35, "HISS": 0.4, "r²SCAN": 0.29}, {"member": "Be_Si–Ga_Si", "note": "It lies on the hexagonal site of Si and the hexagonal site of Si. Its own record has further notes.", "HSE06": 0.53, "DD-r²SCAN": 0.59, "HISS": 0.73}, {"member": "Ga_Si–Mg_Si", "note": "It lies on the hexagonal site of Si and the quasi-cubic site of Si. Its own record has further notes.", "HSE06": 0.39, "DD-r²SCAN": 0.41, "HISS": 0.47, "r²SCAN": 0.32}]}, {"quantity": "the classical barrier to capturing an electron, in eV, where the level is in the gap and the curves give one under 2.5", "methods_and_checks": ["DFT, in supercells of 120 to 224 sites, with the screened hybrid HSE06, r²SCAN with 1/ε∞ of exact exchange (DD-r²SCAN), the middle-range hybrid HISS and plain r²SCAN. Each has its own band edges and its own curves, along the line between the two charges' minima. A small v is a vacancy. These missed their lab check: half of 16 in HSE06 were 0.12 to 2.3 eV where the measured activation energy is under 0.09, so a high one doesn't show that the real capture is slow."], "members": [{"member": "Ga_Si–v_Si", "note": "It lies on the hexagonal site of Si and the quasi-cubic site of Si. Its own record has further notes. HSE06's, DD-r²SCAN's, HISS's and r²SCAN's rest on an extended curve.", "HSE06": 0.02, "DD-r²SCAN": 0.09, "HISS": 0.04, "r²SCAN": 0.0}, {"member": "Be_Si–Ga_Si", "note": "It lies on the hexagonal site of Si and the hexagonal site of Si. Its own record has further notes."}, {"member": "Ga_Si–Mg_Si", "note": "It lies on the hexagonal site of Si and the quasi-cubic site of Si. Its own record has further notes."}]}]}